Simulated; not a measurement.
{"formula": "TlCr5Se8", "space_group": "C2/m", "property": "relaxed structure and ground state", "method": {"name": "HSEsol", "program": "dft", "in_general": "The crystal is relaxed with density functional theory in a plane-wave PAW code, using HSEsol, a hybrid of PBEsol with a quarter of exact exchange at short range, with spin. DFT starts from a learned potential's guess (PET-MAD or PET-OMat) where that lies near the starting structure, and from the starting structure too where the guess goes far. A few collinear magnetic orders are tried wherever a moment survives, and the relaxation keeps the starting symmetry unless such an order lowers it. All this is at 0 K, for perfectly ordered crystals, without zero-point energy, spin–orbit coupling, a Hubbard U or long-range dispersion forces. Here r²SCAN relaxes each crystal first and searches its magnetic orders. HSEsol then relaxes it again on a coarser k-mesh, and its energy is corrected to the usual mesh by the change that r²SCAN shows between the two. In HSE06, where we tested it, that leaves an error of about 2 meV per atom in an insulator, and up to 20 in a metal. Where both functionals give a crystal no moments and a gap of over 0.15 eV, and r²SCAN shows that the coarser mesh displaces its structure, that is corrected in the same way.", "caveats": ["Spin–orbit coupling, which is left out, may narrow or close this gap. In our tests on 202 insulators with thallium, pooled over methods from PBE and r²SCAN to hybrids and G₀W₀, it took 0.15 eV off the gap in the median, and up to 1.0.", "HSEsol keeps HSE06's screening length, which HSE06's authors chose partly by its agreement with 13 solids' measured band gaps, and this crystal may have been among them."]}, "structure": {"cell": {"a": 18.717, "b": 3.625, "c": 8.962, "beta": 105.24}, "sites": [["Tl", "2a", 0, 0, 0], ["Cr", "2d", 0, 0.5, 0.5], ["Cr", "4i", 0.1577, 0, 0.4743], ["Cr", "4i", 0.2042, 0, 0.834], ["Se", "4i", 0.0757, 0, 0.6523], ["Se", "4i", 0.2622, 0, 0.3444], ["Se", "4i", 0.3303, 0, 0.0099], ["Se", "4i", 0.4167, 0, 0.6788]], "relaxed_in": "HSEsol", "starting_structure": "a measured one from the Crystallography Open Database", "before_relaxation": {"space_group": "C2/m", "cell": {"a": 18.699, "b": 3.594, "c": 8.942, "beta": 104.7}, "sites": [["Tl", "2a", 0, 0, 0], ["Cr", "2d", 0, 0.5, 0.5], ["Cr", "4i", 0.1571, 0, 0.4819], ["Cr", "4i", 0.2046, 0, 0.8336], ["Se", "4i", 0.0738, 0, 0.6613], ["Se", "4i", 0.2604, 0, 0.3425], ["Se", "4i", 0.3319, 0, 0.007], ["Se", "4i", 0.415, 0, 0.6789]]}}, "values": {"volume_Å3_per_atom": 20.95, "density_g_per_cm3": 6.21, "formation_energy_eV_per_atom": -0.848, "band_gap_eV": 0.86, "least_direct_gap_eV": 1.02, "magnetic_order": "ferromagnetic", "net_spin_moment_μB_per_formula_unit": 15.0, "largest_atomic_spin_moment_μB": 2.99}, "measured": ["Measured at an unlisted temperature: a = 18.699 Å, b = 3.594 Å, c = 8.942 Å and β = 104.70° (Klepp and Boller, Journal of Solid State Chemistry 48, 388, 1983; COD 1536714). The relaxed volume is 0.9% larger. In the measured cell, the relaxed fractional coordinates put every atom within 0.10 Å of its measured place."], "notes_on_the_results": {"notes": ["Relaxed TlCr₅Se₈: space group C2/m, 14 atoms in the primitive cell, 20.95 Å³ per atom, 6.21 g/cm³", "Neighbours: Tl has 10 Se (4 at 3.41, 4 at 3.68 and 2 at 3.75 Å) and 2 Tl at 3.62 Å. Cr1 has 6 Se (4 at 2.48 and 2 at 2.51 Å) [CrSe₆ octahedron, angles 86 to 94°]. Cr2 and Cr3 have 6 Se at 2.47 to 2.62 Å [CrSe₆ octahedron, angles 84 to 98°]. Se1 has 4 Cr (2 at 2.48, 1 at 2.49 and 1 at 2.52 Å) and 1 Tl at 3.75 Å. Se2 has 5 Cr (1 at 2.53, 2 at 2.60 and 2 at 2.62 Å). Se3 and Se4 have 3 Cr at 2.47 to 2.51 Å and 2 Tl at 3.41 to 3.68 Å. The shortest Cr–Cr distance is 3.11 Å.", "Formation energy: −0.848 eV per atom, from hcp Tl (space group P6_3/mmc), antiferromagnetic bcc Cr (space group Im-3m) and trigonal Se (space group P3_121).", "Magnetism: ferromagnetic, with a net moment of 15.00 μB per formula unit (μ₀M = 0.596 T). The moments within atomic spheres, whose radii are about 0.4 of each atom's shortest bond and so grow with it, are Cr1 2.93, Cr2 2.99, Cr3 2.98, Se1 −0.13, Se2 −0.11, Se3 −0.17, Se4 −0.14 μB. r²SCAN searched the magnetic orders from 27 collinear starts, and its best with opposed spins was then relaxed in HSEsol too. In HSEsol that lies 1.4 meV per Cr above parallel spins. In r²SCAN itself, the best order with opposed spins lies 3.5 meV per Cr above parallel spins.", "r²SCAN had relaxed the crystal to 21.74 Å³ per atom.", "Band gap (HSEsol): 0.86 eV, indirect, from a point near k = (0, 0, 0.33) to a point near k = (1, 0.47, −0.5). Both edges belong to the majority spin. The least direct gap within one spin is 1.02 eV, at a point near k = (0, 0.16, 0). Spin–orbit coupling, which is left out, may narrow or close this gap. In our tests on 202 insulators with thallium, pooled over methods from PBE and r²SCAN to hybrids and G₀W₀, it took 0.15 eV off the gap in the median, and up to 1.0. On this structure r²SCAN's gap is 0.40 eV, from the zone-boundary point k = (1, 0, −0.5) to a point near k = (1, 0.47, −0.5), and its least direct gap within one spin is 0.66 eV. Here k is in the reciprocal axes of the conventional cell."]}, "run_times": {"this_calculation": ["r²SCAN single point, 10 runs: from 11 s (14 atoms, 60 k-points, light settings) to 43 s (14 atoms, 60 k-points, spin-polarised, light settings) on 4 vCPUs, summing to 3.9 min.", "r²SCAN single point, 25 runs (spin-polarised): from 7 s (14 atoms, 80 k-points, light settings) to 45 s (28 atoms, 30 k-points, light settings) on 16 vCPUs, summing to 8.4 min.", "r²SCAN relaxation, 5 runs (spin-polarised): from 16 s (14 atoms, 144 k-points, 2 steps) to 33 s (28 atoms, 45 k-points, 6 steps) on 16 vCPUs (AMD EPYC), summing to 1.9 min.", "HSEsol single point, 2 runs (14 atoms, 20 k-points, spin-polarised): 2.9 to 3.0 min each on 16 vCPUs (AMD EPYC).", "HSEsol single point, 2 runs (28 atoms, 10 k-points, spin-polarised): 7.9 to 12 min each on 32 vCPUs.", "PBEsol+U single point, 18 runs (spin-polarised): from 7 s (14 atoms, 10 k-points) to 23 s (28 atoms, 5 k-points) on 4 vCPUs, summing to 4.5 min.", "PBEsol+U search for the lowest filling of the orbitals, 3 runs (spin-polarised, light settings): from 13 s (14 atoms, 10 k-points) to 52 s (28 atoms, 5 k-points) on 4 vCPUs, summing to 79 s.", "HSEsol relaxation (14 atoms, 20 k-points, spin-polarised, 5 steps): 11 min on 16 vCPUs (AMD EPYC).", "HSEsol relaxation (28 atoms, 10 k-points, spin-polarised, 5 steps): 19 min on 32 vCPUs (AMD EPYC).", "r²SCAN single point with band energies, 2 runs (14 atoms, 150 k-points, spin-polarised): 25 s (bands at 158 k-points) and 26 s (bands at 63 k-points) on 16 vCPUs (AMD EPYC).", "HSEsol single point with band energies, 2 runs (14 atoms, 36 k-points, bands at 8 k-points, spin-polarised): 5.0 to 9.3 min each on 16 vCPUs.", "Together these used 33 vCPU-hours."]}}